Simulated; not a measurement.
{"formula": "AgMnP2S6", "space_group": "C2", "property": "band gap", "method": {"name": "HSE06, without phonons or spin–orbit coupling", "program": "dft", "known_error": "In our tests on 44 magnetic insulators of 3d metals, HSE06 missed the measured gap, mostly an edge of absorption, by 0.7 eV on average, and was usually too wide."}, "notes": ["Whether the gap is direct is judged in the zone of the magnetic cell, which is twice as large as the crystal's primitive cell and folds its bands.", "HSE06 can hold up moments and open a false gap in a compound that is really a metal, as many with one d electron or a mixed valence are.", "The remaining notes are on the crystal's structure and ground state.", "r²SCAN+rVV10 can choose the wrong magnetic order, or give one to a crystal that really has none."], "caution": "The crystal's structure or ground state is in some doubt; see the notes after the results.", "values": {"band_gap_eV": 0.45, "gap_type": "indirect", "least_direct_gap_eV": 0.5}, "structure": {"cell": {"a": 5.968, "b": 10.615, "c": 6.728, "beta": 104.98}, "sites": [["Ag", "2a", 0, 0, 0], ["Mn", "2a", 0, 0.6768, 0], ["P", "4c", 0.0562, 0.3384, 0.1695], ["S", "4c", 0.2208, 0.5032, 0.2541], ["S", "4c", 0.2351, 0.6829, 0.7574], ["S", "4c", 0.2421, 0.3199, 0.7429]], "relaxed_in": "r²SCAN+rVV10", "starting_structure": "a calculated one, made by putting other elements into a structure from the Materials Project or the Crystallography Open Database and relaxing it with the learned potential PET-OMat"}, "ground_state": {"method": "r²SCAN+rVV10", "program": "dft", "energy_above_hull_meV_per_atom": 9, "band_gap_eV": 0.1, "magnetic_order": "antiferromagnetic"}, "notes_on_the_results": {"notes": ["The remaining notes are on the crystal's structure and ground state.", "Calculated moments can open a gap as narrow as this crystal's in one that is really a metal, as r²SCAN's do in TaSe₂, though a real gap may also be wider."]}, "run_times": {"this_property": ["HSE06 single point with band energies, 3 runs (20 atoms, 24 k-points, spin-polarised): from 1.9 min (bands at 6 k-points) to 4.1 min (bands at 15 k-points) on 16 vCPUs (AMD EPYC), summing to 10 min.", "PBEsol+U single point, 2 runs (20 atoms, 9 k-points, spin-polarised): 9 to 11 s each on 4 vCPUs (AMD EPYC).", "PBEsol+U search for the lowest filling of the orbitals (20 atoms, 9 k-points, spin-polarised, light settings): 10 s on 4 vCPUs (AMD EPYC).", "HSE06 single point with band energies (20 atoms, 24 k-points, bands at 6 k-points, spin-polarised): 9.2 min on 16 vCPUs (AMD EPYC).", "Together these used 5.2 vCPU-hours."]}}